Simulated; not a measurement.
{"formula": "KLiS", "space_group": "P4/nmm", "property": "orbital make-up of the electronic states", "method": {"name": "r²SCAN, with Löwdin's projections of the states", "program": "our DFT code", "known_error": "In our tests on 61 crystals, our DFT code and VASP agreed within 0.05 eV on a centre and 1 point on a share nine times in ten, but another choice of orbitals often changes a share by 10 to 60% of itself, and typically moves a centre by 0.1 eV, or by 0.3 for an early metal's d and 0.7 for a metal's p."}, "notes": ["Our DFT code projects the states on free atoms' orbitals, made orthogonal by Löwdin's method, and our own script averages over energy, so counts and shares are approximate.", "A shell's centre is the mean energy of the middle 80% of its filled states, over all its element's atoms, and its marks are the means around their 10% and 90% points. Its count includes its share of the bonds, so a formally empty shell has one too.", "Energies are from the valence-band top, and states are counted down to −17 eV. A shell may have gaps between its marks, so its centre is a mean and needn't be a level. Weight in a distant band can pull a mark far out, and the centre too.", "The shares of the highest filled and the lowest empty state are means over any states that are degenerate with them. Those within 0.3 eV can differ, since a flatter band nearby can outweigh that state.", "The remaining notes are on the crystal's structure and ground state.", "The gap in r²SCAN is typically 20 to 30% too narrow, by our tests."], "caution": "Some of these results are doubtful; see the notes after them.", "values": {"filled_shells": {"K 3p": {"electrons_per_atom": 6.0, "centre_eV": -13.27, "lower_mark_eV": -13.4, "upper_mark_eV": -13.1}, "S 3p": {"electrons_per_atom": 5.4, "centre_eV": -0.96, "lower_mark_eV": -1.8, "upper_mark_eV": -0.3}}, "shares_within_0.3_eV_of_the_valence_band_top_percent": {"S 3p": 96, "the rest": 4}, "shares_within_0.3_eV_of_the_conduction_band_bottom_percent": {"S 3p": 6, "the rest": 94}, "shares_of_the_highest_filled_state_percent": {"S 3p": 98, "the rest": 2}, "shares_of_the_lowest_empty_state_percent": {"S 3p": 2, "the rest": 98}}, "structure": {"origin_choice": 2, "cell": {"a": 4.309, "c": 6.956}, "sites": [["K", "2c", 0.25, 0.25, 0.3404], ["Li", "2a", 0.75, 0.25, 0], ["S", "2c", 0.25, 0.25, 0.8121]], "relaxed_in": "r²SCAN", "starting_structure": "a calculated one from the Materials Project"}, "ground_state": {"method": "r²SCAN", "program": "our DFT code", "energy_above_hull_meV_per_atom": 0, "magnetic_order": "none"}, "notes_on_the_results": {"notes": ["The highest energy at which K 3p holds most of the states is −13.10 eV, and the next band begins 2.10 eV above that.", "The rest of the states lies in shells that aren't named, such as most elements' outer s, or in no orbital, as between the atoms. At the conduction-band bottom it is so large that the named shells are a poor description. Most metals' empty p shells aren't projected on, so their neighbours' counts and shares take in part of that weight.", "The remaining notes are on the crystal's structure and ground state.", "Learned potentials relaxed some other structures of this formula and put them higher, and DFT didn't calculate them, so one may still be lower."]}, "run_times": {"this_property": ["Our DFT code, r²SCAN single point with density of states (6 atoms, 144 k-points, 1,352-point k-mesh for the density of states): 11 s on 4 vCPUs (AMD EPYC)."]}}